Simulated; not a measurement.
{"formula": "LiCdAs", "space_group": "F-43m", "property": "dielectric response", "method": {"name": "r²SCAN perturbation theory, at 0 K", "program": "dft", "known_error": "In our tests against measurements, in r²SCAN, electronic permittivities of main-group and closed-shell compounds were typically 4% too high (65 crystals), and static ones under 20 were 4% off (85, mostly measured at room temperature)."}, "notes": ["In our tests on crystals that have gaps under 1.5 eV and no Pb or Bi, the electronic permittivity was up to 40% off.", "The indices and the reflectance, at normal incidence, hold well below the gap and above the vibrations, and the polarisability is by Clausius and Mossotti's relation.", "The listed frequencies are harmonic, at Γ and transverse, with each degenerate set given once. Stability away from Γ wasn't calculated.", "The static permittivity is for a cell that keeps its shape, so it leaves out any part from a piezoelectric strain."], "caution": "Some of these results are doubtful; see the notes after them.", "structure": {"cell": {"a": 6.278}, "sites": [["Li", "4a", 0, 0, 0], ["Cd", "4b", 0.5, 0.5, 0.5], ["As", "4c", 0.25, 0.25, 0.25]], "relaxed_in": "r²SCAN", "starting_structure": "a calculated one from the Materials Project"}, "values": {"static_permittivity": 19.3, "electronic_permittivity": 11.6, "ionic_permittivity": 7.68, "refractive_index": 3.41, "principal_refractive_indices": [3.406, 3.406, 3.406], "birefringence": 0.0, "reflectance_below_the_gap": 0.298, "electronic_polarisability_Å3_per_formula_unit": 11.5, "static_permittivity_tensor": [[19.3, 0, 0], [0, 19.3, 0], [0, 0, 19.3]], "electronic_permittivity_tensor": [[11.6, 0, 0], [0, 11.6, 0], [0, 0, 11.6]], "born_charges_e": [{"site": "Li", "mean": 1.11}, {"site": "Cd", "mean": 2.16}, {"site": "As", "mean": -3.27}], "infrared_active_frequencies_cm-1": [153, 264], "permittivity_that_each_adds": [5.33, 2.35], "other_optical_frequencies_cm-1": [], "highest_polar_longitudinal_frequency_cm-1": 294}, "ground_state": {"method": "r²SCAN", "program": "dft", "energy_above_hull_meV_per_atom": 0, "magnetic_order": "none"}, "notes_on_the_results": {"notes": ["The k-mesh may be coarse for the vibrations. It wasn't refined further, since a small error in their forces would change the static permittivity by under 4%.", "The least direct gap is only 0.44 eV in r²SCAN, whose gaps are usually too narrow, so the electronic permittivity and the figures that grow with it may be too large. In our tests r²SCAN's ε∞ was 7% above measurement in GaAs, but 29% in Cu₂O, whose band edge has d states.", "Of the 7.68 that the ions add to the mean permittivity, 5.33 comes from the vibration at 153 cm⁻¹ (kinetic energy 59% As and 41% Cd) and 2.35 from that at 264 cm⁻¹ (96% Li). The polar vibrations' mean frequency, weighted by what each adds and taken over inverse squares, is 171 cm⁻¹.", "The lowest optical vibration's kinetic energy is 59% As and 41% Cd, and the highest one's 96% Li.", "The remaining notes are on the crystal's structure and ground state.", "Learned potentials relaxed some other structures of this formula and put them higher, and DFT didn't calculate them, so one may still be lower.", "In r²SCAN, a gap as narrow as this crystal's is often half the real one, or less."]}, "run_times": {"this_property": ["r²SCAN DFPT Γ-point phonons, permittivity and Born charges with their ground state (3 atoms, 9×9×9 k-mesh, further k-points of its own for the field's response): 29 s on 4 vCPUs (AMD EPYC)."]}}